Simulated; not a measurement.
{"formula": "BaCaGaF7", "space_group": "P2/c", "property": "orbital make-up of the electronic states", "method": {"name": "r²SCAN, with Löwdin's projections of the states", "program": "our DFT code", "known_error": "In our tests on 61 crystals, our DFT code and VASP agreed within 0.05 eV on a centre and 1 point on a share nine times in ten, but another choice of orbitals often changes a share by 10 to 60% of itself, and typically moves a centre by 0.1 eV, or by 0.3 for an early metal's d and 0.7 for a metal's p."}, "notes": ["Our DFT code projects the states on free atoms' orbitals, made orthogonal by Löwdin's method, and our own script averages over energy, so counts and shares are approximate.", "A shell's centre is the mean energy of the middle 80% of its filled states, over all its element's atoms, and its marks are the means around their 10% and 90% points. Its count includes its share of the bonds, so a formally empty shell has one too.", "What a shell has below the lowest energy that is counted, as in the 2s bands of N, O and F, is left out, so its count can be short.", "Energies are from the valence-band top, and states are counted down to −12 eV, or −17 for Ba 5p and Ga 4s. A shell may have gaps between its marks, so its centre is a mean and needn't be a level. Weight in a distant band can pull a mark far out, and the centre too.", "The shares of the highest filled and the lowest empty state are means over any states that are degenerate with them. Those within 0.3 eV can differ, since a flatter band nearby can outweigh that state.", "The empty d shells of Ba and Ca are projected on for the shares, and not for the counts.", "The d shells of Ba and Ca are wide enough to take in part of the neighbours' states, so their weight in the filled states can be too high.", "These states are calculated without spin–orbit coupling, which would split Ba 5p.", "The remaining notes are on the crystal's structure and ground state.", "The gap of a halide in r²SCAN is typically 25 to 35% too narrow, by our tests."], "caution": "Some of these results are doubtful; see the notes after them.", "values": {"filled_shells": {"Ba 5p": {"electrons_per_atom": 5.9, "centre_eV": -8.56, "lower_mark_eV": -8.7, "upper_mark_eV": -7.6}, "Ga 4s": {"electrons_per_atom": 0.4, "centre_eV": -5.02, "lower_mark_eV": -5.1, "upper_mark_eV": -4.8}, "Ga 4p": {"electrons_per_atom": 0.6, "centre_eV": -3.19, "lower_mark_eV": -4.3, "upper_mark_eV": -2.1}, "F 2p": {"electrons_per_atom": 5.7, "centre_eV": -1.59, "lower_mark_eV": -3.5, "upper_mark_eV": -0.5}}, "shares_within_0.3_eV_of_the_valence_band_top_percent": {"F 2p": 98, "Ca 3d": 1, "the rest": 1}, "shares_within_0.3_eV_of_the_conduction_band_bottom_percent": {"Ga 4s": 23, "F 2p": 9, "Ba 5d": 1, "Ca 3d": 1, "the rest": 65}, "shares_of_the_highest_filled_state_percent": {"F 2p": 99, "the rest": 1}, "shares_of_the_lowest_empty_state_percent": {"Ga 4s": 22, "F 2p": 7, "Ba 5d": 1, "the rest": 70}}, "structure": {"cell": {"a": 5.4, "b": 5.417, "c": 19.563, "beta": 103.68}, "sites": [["Ba", "4g", 0.1806, 0.2389, 0.4318], ["Ca", "2e", 0, 0.676, 0.25], ["Ca", "2f", 0.5, 0.2061, 0.25], ["Ga", "4g", 0.3203, 0.2268, 0.6193], ["F", "4g", 0.004, 0.2834, 0.942], ["F", "4g", 0.1525, 0.0255, 0.6773], ["F", "4g", 0.2325, 0.3688, 0.309], ["F", "4g", 0.2537, 0.4936, 0.6751], ["F", "4g", 0.3405, 0.0562, 0.064], ["F", "4g", 0.3756, 0.1317, 0.8163], ["F", "4g", 0.4699, 0.4102, 0.5611]], "relaxed_in": "r²SCAN", "starting_structure": "a calculated one from the Materials Project"}, "ground_state": {"method": "r²SCAN", "program": "our DFT code", "energy_above_hull_meV_per_atom": 0, "magnetic_order": "none"}, "notes_on_the_results": {"notes": ["The highest energy at which Ba 5p holds most of the states is −8.41 eV, and the next band begins 3.15 eV above that.", "The rest of the states lies in shells that aren't named, such as most elements' outer s, or in no orbital, as between the atoms. At the conduction-band bottom it is so large that the named shells are a poor description. Most metals' empty p shells aren't projected on, so their neighbours' counts and shares take in part of that weight."]}, "run_times": {"this_property": ["Our DFT code, r²SCAN single point with density of states, 2 runs (40 atoms, 75 k-points, 330-point k-mesh for the density of states): 78 to 92 s each on 16 vCPUs (AMD EPYC).", "Of these, the runs added for the analysis of the shells (methods run: r²SCAN) used 25 vCPU-minutes.", "Of these, the runs added for the analysis of the band edges (methods run: r²SCAN) used 21 vCPU-minutes.", "A calculation may also rest on runs that weren't added for it."]}}